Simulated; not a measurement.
{"formula": "RbHgSnTe3", "space_group": "Cmcm", "property": "plasma frequency and Fermi velocity", "method": {"name": "r²SCAN+rVV10", "program": "The DFT code and BoltzTraP2 26.3.1", "known_error": "In our tests on 28 metals, its plasma frequencies missed the measured ones by 13% in the median and were mostly too high, most of all in the magnets Fe and FeSn, at 1.7 and 2.6 times the measured."}, "notes": ["BoltzTraP2 interpolated the bands from 264 irreducible k-points. The sums over the Fermi surface are at 300 K, without spin–orbit coupling. The plasma frequency is Drude's, unscreened. All electrons are taken to have one mean free path λ, which isn't calculated. Correlations that make electrons heavier are left out."], "structure": {"cell": {"a": 4.475, "b": 15.608, "c": 11.797}, "sites": [["Rb", "4c", 0, 0.2538, 0.25], ["Hg", "4c", 0, 0.5598, 0.25], ["Sn", "4a", 0, 0, 0], ["Te", "4c", 0, 0.9428, 0.25], ["Te", "8f", 0, 0.3655, 0.536]], "relaxed_in": "r²SCAN+rVV10", "starting_structure": "a calculated one from the Open Quantum Materials Database"}, "values": {"plasma_frequency_eV": 2.18, "rms_fermi_velocity_1e5_m_per_s": 3.89, "resistivity_times_mean_free_path_1e-16_ohm_m2": 43.3, "lowest_plasma_frequency_eV": 1.39, "highest_plasma_frequency_eV": 2.52, "resistivity_times_mean_free_path_along_best_axis_1e-16_ohm_m2": 32.0, "resistivity_times_mean_free_path_along_worst_axis_1e-16_ohm_m2": 84.6}, "ground_state": {"method": "r²SCAN+rVV10", "program": "dft", "energy_above_hull_meV_per_atom": 50, "magnetic_order": "none"}, "notes_on_the_results": {"notes": ["The plasma frequency is 2.52 eV along a, 2.44 along c and 1.39 along b, with a root mean square of 2.18. On their own k-mesh, these sums have 0.41 states per eV and atom at the Fermi level.", "The resistivity times λ is 32.0 × 10⁻¹⁶ Ω m² along a, 38.2 along c and 84.6 along b, with a harmonic mean of 43.3."]}, "run_times": {"this_property": ["r²SCAN+rVV10 single point with band energies, 5 runs (12 atoms, 120 k-points): from 15 s (bands at 48 k-points) to 49 s (bands at 320 k-points) on 16 vCPUs (Intel Xeon), summing to 2.8 min.", "BoltzTraP2, band interpolation and Boltzmann transport, 3 runs (12 atoms, 3 bands): from 2 s (264 irreducible k-points) to 3 s (114 irreducible k-points) on 4 vCPUs (AMD EPYC), summing to 8 s.", "Together these used 46 vCPU-minutes."]}}